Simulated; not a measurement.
{"what": "Modifying a surface, as before an etch: O replaced by 2 F, on bare monoclinic ZrO₂(-111)", "coverage": "7 exchanges in the cell, which is 5.3 per nm², or 7/3 for each (1×1) cell of the unreconstructed face", "series": "The coverage changes, through 1, 2, 4, 7, 9 and 14 in the cell.", "method": "Plane-wave PAW DFT in our DFT code, with a smooth cutoff centred on 570 eV, a Γ-centred 2×2 mesh, a dipole correction, and Gaussian smearing of 0.02 eV, extrapolated to zero. Slabs and gases were relaxed in r²SCAN+rVV10. RPBE, rev-vdW-DF2 and HSE06 are single points on the r²SCAN+rVV10 structures and lattice, and of those only rev-vdW-DF2 has dispersion. The cell keeps the untreated lattice, so a modified layer can be strained. Energies have no zero-point, thermal or spin–orbit terms, and none is a barrier. Each slab's energy had a search for lower electronic states, spin-polarised ones included (a lighter one in HSE06). Each gas is the lowest of a few shapes, in each functional's own lowest spin, which needn't be the measured ground state.", "starting_surface": "Zr₃₆O₇₂, over 133.1 Å². The slab was cut from the bulk crystal, with 3 trilayers, of which the lowest is held. Its back is bare and relaxed.", "search": "Basin hopping with short anneals, on the learned potentials PET-MAD-XS and PET-MAD-S (1.6), which have no spin, tried 14,206 structures, with the added atoms on the surface, in its bonds and beneath it. From the lowest, 200 more were tried on another learned potential. The lowest structures on like materials and with other added elements were also tried here, first on a learned potential. The surface's own atoms could move, but none was added or lost beyond the exchange, which fixes only the net composition. A structure didn't count if a molecule had come off, if two like added atoms had bonded, if one lay among the held atoms, or if it stood over 6 Å above the starting top. DFT calculated 19 of them and relaxed 17, with PET-MAD-S choosing the optimiser's steps. The lowest in this cell needn't be the real surface's form, nor one that it can reach.", "known_errors": "This surface's values haven't been checked against measurements. On elemental metals, r²SCAN+rVV10 overbound 14 measured adatoms by a mean 12% of their bonds (0.41 eV), and RPBE erred by 5%. Against nine measured enthalpies of reactions among main-group gases, the bare electronic energies were off by a mean 2% (0.16 eV) in r²SCAN+rVV10, 8% in RPBE, 5% in rev-vdW-DF2 and 2% in HSE06. Against four of tungsten's fluorides, which also lack spin–orbit coupling, r²SCAN+rVV10 overbound by a mean 7% (0.9 eV). Removal energies haven't been checked against measurements, and aren't etch rates. They can jump by several eV between coverages, with how well the hole heals. Of about 1,600 whose remaining atoms another calculation also reached, a fifth were over 10% lower with the rest in its lowest known form. RPBE's removal energies can be far below the others'. In one test each on Si, TiN and HfO₂, relaxing the slabs in RPBE at its own volume raised them by 1, 5 and 19% (up to 0.65 eV), which closed under a fifth of that difference. A second search, twice as hard and from another seed, ended over 0.05 eV a cell above or below the first in 3 of 78 plain overlayers, and in 33 of 76 rebuilt layers. Those 33 differed by a median 3% of the mean reaction energy (0.04 eV), and four by over 10%. On the same structures and one k-point, VASP differed from our DFT code by a mean 0.7% in both 173 reaction energies (0.01 eV) and 100 removal energies (0.03 eV). Lower structures can still have been missed. A rebuilt layer's shift of levels depends on the structure that its search ended in, which all the methods share. In 76 such layers a second search moved it by a mean 22% (0.24 eV) in r²SCAN+rVV10, and by up to 2 eV, with a change of sign. It moved 78 plain overlayers' shifts by a mean 4%, and seven of those by 0.05 to 0.5 eV.", "lowest_structure_in_r²SCAN+rVV10": "Back bonds broken in the cell, besides those of the atoms that were exchanged: 0. Added atoms that lie beneath a neighbour: 2.", "reaction_energies_eV (negative is downhill)": [{"reaction": "O(surface) + 2 HF(g) → 2 F(surface) + H₂O(g)", "mean_from_the_starting_surface": {"r²SCAN+rVV10": -2.06, "RPBE": -1.47, "rev-vdW-DF2": -1.8, "HSE06": -1.79}, "methods_on_its_sign": "they agree", "mean_from_4_to_7_in_the_cell": {"r²SCAN+rVV10": -1.66, "RPBE": -1.23, "rev-vdW-DF2": -1.43, "HSE06": -1.44}}, {"reaction": "O(surface) + F₂(g) → 2 F(surface) + 1/2 O₂(g)", "mean_from_the_starting_surface": {"r²SCAN+rVV10": -5.2, "RPBE": -4.51, "rev-vdW-DF2": -4.79, "HSE06": -4.99}, "methods_on_its_sign": "they agree"}], "taking_off_an_atom": {"about": "The energy to take one atom of the surface into the gas, alone or with ligands from within 5 Å. PET-MAD-S ranked up to 12 unlike atoms that have enough within that reach, mostly with only their own and the nearest others, and DFT relaxed what the easiest of those left behind. That had no further search, so each value is an upper bound on its reaction's energy in this cell. A lone atom was taken from a modified site. Bonds and moves are net changes, since a like atom can drop into the hole. Only these products were tried.", "from_this_surface": [{"leaves_as": "ZrF₄(g)", "its_unpaired_electrons_in_r²SCAN+rVV10": 0, "energy_eV": {"r²SCAN+rVV10": 4.7, "RPBE": 1.83, "rev-vdW-DF2": 3.83, "HSE06": 3.54}, "methods_on_the_sign": "they agree", "bonds_cut": {"Zr–O": 5, "Zr–F": 7}, "net_bonds_gained_by_the_rest": {"Zr–O": 1, "Zr–F": -1}, "its_ligands": "It had 2 of its 4 ligands, but by the net change it left 1 of those behind, and took 3 from other atoms.", "atoms_tried": 12, "largest_move_of_the_rest_Å": 2.75}]}, "the_modified_layer": {"about": "All in r²SCAN+rVV10, as means over each group. For the surface's own atoms, two numbers are the values before and after the modification. Bonds are judged by distance. A back bond joins two of the starting surface's atoms, other than H and terminal groups, and counts as broken once it's 25% longer or another atom has gone into it. ICOHP (more negative for a stronger covalent bond, and not a bond energy) and the bond order ICOBI come from our DFT code's own, still provisional projection, and compare only between bonds of the same elements. Bader's charges are left out where their basins are in doubt. Löwdin's depend on the projection, and show only trends.", "added_atoms": [{"atoms": "6 F, bonded to 2 Zr", "height_over_those_Å": 1.14, "Bader_charge_e": -0.75, "Löwdin_charge_e": -0.46, "F–Zr": {"length_Å": 2.171, "range_Å": [2.03, 2.43], "ICOHP_eV": -3.52, "ICOBI": 0.39}}, {"atoms": "4 F, bonded to 1 Zr", "height_over_those_Å": 1.85, "Bader_charge_e": -0.67, "Löwdin_charge_e": -0.41, "F–Zr": {"length_Å": 1.897, "ICOHP_eV": -6.95, "ICOBI": 0.9}}, {"atoms": "2 F, bonded to 3 Zr", "height_over_those_Å": -0.21, "Bader_charge_e": -0.79, "Löwdin_charge_e": -0.47, "F–Zr": {"length_Å": 2.246, "range_Å": [2.15, 2.37], "ICOHP_eV": -2.6, "ICOBI": 0.26}}, {"atoms": "1 F, bonded to 3 Zr, with at least one of those over 0.6 Å above it", "height_over_those_Å": -0.27, "Bader_charge_e": -0.81, "Löwdin_charge_e": -0.51, "F–Zr": {"length_Å": 2.329, "range_Å": [2.2, 2.45], "ICOHP_eV": -2.29, "ICOBI": 0.24}}, {"atoms": "1 F, bonded to 3 Zr, with at least one of those over 0.6 Å above it", "height_over_those_Å": -0.22, "Bader_charge_e": -0.81, "Löwdin_charge_e": -0.51, "F–Zr": {"length_Å": 2.306, "range_Å": [2.22, 2.4], "ICOHP_eV": -2.36, "ICOBI": 0.24}}], "lowest_and_highest_added_atom_over_the_starting_top_Å": [-2.47, 1.43], "mean_distance_to_the_nearest_like_added_atom_Å": {"F": 2.53}, "the_surface's_atoms": [{"atoms": "4 Zr, bonded to 1 F of the added atoms", "rise_Å": -0.06, "Bader_charge_e": [2.67, 2.7], "change_of_Löwdin_charge_e": 0.05, "back_bonds_an_atom": {"before": 6.8, "kept": 6.0, "lost_in_the_exchange": 0.8}, "kept_back_bonds": {"to": "O", "length_Å": [2.169, 2.151], "ICOHP_eV": [-3.95, -4.09], "ICOBI": [0.51, 0.529]}}, {"atoms": "6 Zr, bonded to 2 F of the added atoms", "rise_Å": 0.03, "Bader_charge_e": [2.65, 2.72], "change_of_Löwdin_charge_e": 0.07, "back_bonds_an_atom": {"before": 6.3, "kept": 5.0, "lost_in_the_exchange": 1.3}, "kept_back_bonds": {"to": "O", "length_Å": [2.155, 2.15], "ICOHP_eV": [-4.1, -4.12], "ICOBI": [0.545, 0.535]}}, {"atoms": "1 Zr, bonded to 3 F of the added atoms", "rise_Å": -0.06, "Bader_charge_e": [2.65, 2.75], "change_of_Löwdin_charge_e": 0.13, "back_bonds_an_atom": {"before": 6.0, "kept": 4.0, "lost_in_the_exchange": 2.0}, "kept_back_bonds": {"to": "O", "length_Å": [2.165, 2.095], "ICOHP_eV": [-4.08, -4.66], "ICOBI": [0.55, 0.627]}}, {"atoms": "1 Zr, bonded to 4 F of the added atoms", "rise_Å": 0.45, "Bader_charge_e": [2.65, 2.77], "change_of_Löwdin_charge_e": 0.14, "back_bonds_an_atom": {"before": 6.0, "kept": 4.0, "lost_in_the_exchange": 2.0}, "kept_back_bonds": {"to": "O", "length_Å": [2.236, 2.208], "ICOHP_eV": [-3.46, -3.63], "ICOBI": [0.456, 0.472]}}, {"atoms": "1 Zr, bonded to 5 F of the added atoms", "rise_Å": 0.41, "Bader_charge_e": [2.65, 2.79], "change_of_Löwdin_charge_e": 0.17, "back_bonds_an_atom": {"before": 6.0, "kept": 3.0, "lost_in_the_exchange": 3.0}, "kept_back_bonds": {"to": "O", "length_Å": [2.22, 2.181], "ICOHP_eV": [-3.52, -3.89], "ICOBI": [0.456, 0.517]}}], "broken_back_bonds_in_the_cell": 0}, "levels_eV": {"about": "The edges are the highest filled and lowest empty levels on the mesh, from the vacuum over the top face. The whole slab's are often states of its untreated back. They are a thin slab's, which may be surface states, and aren't the bulk's ionisation energy or electron affinity.", "edges": {"r²SCAN+rVV10": {"before": {"whole_slab": [-6.85, -2.73]}, "after": {"whole_slab": [-8.69, -4.59]}}, "HSE06": {"before": {"whole_slab": [-7.54, -2.34]}, "after": {"whole_slab": [-9.51, -4.32]}}}, "rise_of_the_vacuum_level_over_the_held_atoms'_potential": {"r²SCAN+rVV10": 1.85, "RPBE": 1.78, "rev-vdW-DF2": 1.74, "HSE06": 1.98}}, "other_structures": {"others_that_r²SCAN+rVV10_relaxed_to_within_0.01_to_0.2_eV_a_cell": 10, "some_with_other_sites_or_bonds (which needn't be the next lowest)": [{"r²SCAN+rVV10_energy_above_this_one_eV_a_cell": 0.02, "added_atoms": "5 F bonded to 1 Zr; 5 F bonded to 2 Zr; 3 F bonded to 3 Zr, with at least one of those over 0.6 Å above it; 1 F bonded to 3 Zr. Broken bonds of the surface's own: 0."}, {"r²SCAN+rVV10_energy_above_this_one_eV_a_cell": 0.58, "added_atoms": "7 F bonded to 1 Zr; 4 F bonded to 3 Zr; 3 F bonded to 2 Zr. Broken bonds of the surface's own: 0."}]}, "structure": {"about": "Relaxed in r²SCAN+rVV10, in Cartesian Å, and without its 39 deepest atoms.", "cell": [[11.97, 0.0, 0.0], [-4.981, 11.115, 0.0], [0.0, 0.0, 28.0]], "added": ["F -0.72 11.02 12.23", "F -1.33 3.86 12.19", "F 10.35 0.00 11.64", "F 4.51 3.93 11.58", "F 8.43 3.04 11.08", "F -3.10 10.74 11.02", "F 3.07 6.63 11.00", "F 6.56 6.27 10.80", "F 1.14 9.99 10.76", "F 0.36 2.57 10.73", "F 9.93 1.72 9.72", "F 4.26 5.31 9.41", "F 0.40 10.25 8.39", "F -0.22 2.96 8.34"], "others": ["Zr -0.77 10.97 10.36", "O -2.44 5.60 10.34", "O 3.25 1.70 10.32", "Zr -1.42 3.77 10.32", "O 3.98 9.08 10.27", "O -1.55 8.98 10.11", "O 0.07 5.26 9.97", "O 5.76 1.47 9.95", "O 6.46 8.89 9.91", "Zr 5.02 7.34 9.84", "Zr 4.55 3.21 9.79", "Zr 5.28 10.69 9.78", "Zr -1.14 7.06 9.58", "Zr 7.61 2.12 9.47", "Zr 1.97 5.80 9.45", "Zr -3.59 9.52 9.44", "O 0.89 7.62 9.41", "O 6.50 3.90 9.33", "Zr 1.53 1.72 9.28", "Zr 2.25 9.19 9.24", "Zr 7.80 5.50 9.20", "O 0.16 0.20 9.17", "O 8.14 0.09 8.98", "O 2.41 3.76 8.98", "O -3.20 7.50 8.83", "O 8.95 3.75 8.65", "O -2.31 11.05 8.61", "O 3.30 7.39 8.56", "O 6.14 6.66 8.28", "O 4.48 2.88 7.64", "O 5.12 10.23 7.63", "O -1.12 6.63 7.62", "O 1.64 5.69 7.32", "O 7.32 1.99 7.31", "O -3.98 9.41 7.25", "O 1.72 1.90 7.13", "O 2.37 9.34 7.11", "O 8.10 5.60 7.06", "Zr 2.83 3.84 6.82", "Zr 8.49 0.14 6.80", "Zr -2.87 7.57 6.74", "O 9.78 1.74 6.65", "O -1.53 9.14 6.61", "O 4.08 5.44 6.57", "Zr 8.62 3.59 6.53", "Zr -2.69 11.01 6.52", "Zr 2.96 7.30 6.48", "Zr 6.02 6.02 6.29", "Zr -0.28 2.30 6.25", "Zr 0.37 9.72 6.23", "O 4.26 0.45 6.21", "O -1.39 4.16 6.19", "O 4.89 7.88 6.13", "Zr 5.53 2.09 6.08", "Zr 6.19 9.49 6.07", "Zr -0.11 5.77 6.05", "O 6.56 4.02 5.75", "O 0.92 7.72 5.72", "O 0.24 0.32 5.72", "O 1.05 3.91 5.52", "O 6.70 0.21 5.52", "O 7.35 7.61 5.51"]}, "run_times": ["r²SCAN+rVV10 relaxation of the starting surface in our DFT code, with other functionals' single points (108 atoms): 527 s on 16 vCPUs (AMD EPYC).", "r²SCAN+rVV10 relaxations of a gas in our DFT code, with other functionals' single points, 5 runs (2 to 5 atoms): 143 to 1,851 s each on 8 vCPUs (AMD EPYC, Intel Xeon).", "relaxations with the treatment undone, on the learned potential PET-MAD-S (1.6): 160 s on 16 vCPUs (AMD EPYC).", "HSE06 single points in our DFT code, from r²SCAN+rVV10's states, 2 runs (108 to 115 atoms): 49 to 69 s each on one H200.", "basin hopping on the learned potentials PET-MAD-XS and PET-MAD-S (1.6), 2 runs (115 atoms): 3,832 to 5,359 s each on 16 vCPUs (AMD EPYC).", "random changes to structures, with no calculation: 6 s on 4 vCPUs (AMD EPYC).", "relaxations with a learned potential, and not DFT, 4 runs (115 atoms): 1 to 14 s each on one shared H100.", "r²SCAN+rVV10 relaxations of a coverage's candidates in our DFT code, with other functionals' single points, 2 runs (115 atoms): 1,264 to 3,100 s each on 16 vCPUs (AMD EPYC 9755, Intel Xeon).", "r²SCAN+rVV10 relaxations of the surfaces that products leave behind, in our DFT code, with other functionals' single points (110 atoms): 1,065 s on 16 vCPUs (AMD EPYC)."]}